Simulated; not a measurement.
{"formula": "Pb3Ga2I8", "space_group": "C2/m", "property": "orbital make-up of the electronic states", "method": {"name": "r²SCAN+rVV10, with Löwdin's projections of the states", "program": "our DFT code", "known_error": "In our tests on 61 crystals, our DFT code and VASP agreed within 0.05 eV on a centre and 1 point on a share nine times in ten, but another choice of orbitals often changes a share by 10 to 60% of itself, and typically moves a centre by 0.1 eV, or by 0.3 for an early metal's d and 0.7 for a metal's p."}, "notes": ["Our DFT code projects the states on free atoms' orbitals, made orthogonal by Löwdin's method, and our own script averages over energy, so counts and shares are approximate.", "A shell's centre is the mean energy of the middle 80% of its filled states, over all its element's atoms, and its marks are the means around their 10% and 90% points. Its count includes its share of the bonds, so a formally empty shell has one too.", "Energies are from the valence-band top, and states are counted down to −17 eV. A shell may have gaps between its marks, so its centre is a mean and needn't be a level. Weight in a distant band can pull a mark far out, and the centre too.", "The shares of the highest filled and the lowest empty state are means over any states that are degenerate with them. Those within 0.3 eV can differ, since a flatter band nearby can outweigh that state.", "The rest of the states lies in shells that aren't named, such as most elements' outer s, or in no orbital, as between the atoms.", "These states are calculated without spin–orbit coupling, which would split I 5p and Pb 6p.", "The remaining notes are on the crystal's structure and ground state.", "Without spin–orbit coupling, the gap in r²SCAN+rVV10 of a halide of Tl or Pb is typically about 10% too narrow.", "With spin–orbit coupling a gap in r²SCAN+rVV10 is usually too narrow, so it needn't be nearer the real one than the gap without."], "structure": {"cell": {"a": 16.69, "b": 8.958, "c": 7.786, "beta": 107.25}, "sites": [["Pb", "2a", 0, 0, 0], ["Pb", "4h", 0, 0.2613, 0.5], ["Ga", "4i", 0.2419, 0, 0.8329], ["I", "4i", 0.1228, 0, 0.4083], ["I", "4i", 0.3834, 0, 0.5966], ["I", "8j", 0.1195, 0.2508, 0.9104]], "relaxed_in": "r²SCAN+rVV10", "starting_structure": "a calculated one from the Alexandria database"}, "values": {"filled_shells": {"Pb 6s": {"electrons_per_atom": 2.0, "centre_eV": -7.17, "lower_mark_eV": -8.9, "upper_mark_eV": -1.6}, "Pb 6p": {"electrons_per_atom": 1.6, "centre_eV": null, "lower_mark_eV": null, "upper_mark_eV": -1.7}, "Ga 4s": {"electrons_per_atom": 2.0, "centre_eV": -3.52, "lower_mark_eV": -4.9, "upper_mark_eV": -0.3}, "Ga 4p": {"electrons_per_atom": 1.0, "centre_eV": null, "lower_mark_eV": null, "upper_mark_eV": -1.3}, "I 5p": {"electrons_per_atom": 5.2, "centre_eV": -1.78, "lower_mark_eV": -3.4, "upper_mark_eV": -0.7}}, "shares_within_0.3_eV_of_the_valence_band_top_percent": {"I 5p": 69, "Ga 4s": 20, "Pb 6s": 7, "Pb 6p": 2, "Ga 4p": 1, "the rest": 1}, "shares_within_0.3_eV_of_the_conduction_band_bottom_percent": {"Pb 6p": 43, "Ga 4p": 38, "I 5p": 7, "the rest": 11}, "shares_of_the_highest_filled_state_percent": {"I 5p": 71, "Ga 4s": 19, "Pb 6s": 8, "the rest": 1}, "shares_of_the_lowest_empty_state_percent": {"Pb 6p": 46, "Ga 4p": 36, "I 5p": 5, "the rest": 13}}, "ground_state": {"method": "r²SCAN+rVV10", "program": "our DFT code", "energy_above_hull_meV_per_atom": 86, "magnetic_order": "none"}, "notes_on_the_results": {"notes": ["Part of Pb 6p lies far down, among the s bands, which pull its lower mark down to −11.5 eV, and can pull its centre too, which comes out at −3.49 eV, so neither is given as a value.", "Part of Ga 4p lies far down, among the s bands, which pull its lower mark down to −12.2 eV, and can pull its centre too, which comes out at −3.58 eV, so neither is given as a value."]}, "run_times": {"this_property": ["Our DFT code, r²SCAN+rVV10 single point with density of states (13 atoms, 4×4×4 k-mesh, 392-point k-mesh for the density of states): 43 s on 16 vCPUs (AMD EPYC)."]}}